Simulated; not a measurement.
{"formula": "BaGe(BO3)2", "space_group": "R-3", "property": "relaxed structure and formation energy", "method": {"name": "r²SCAN", "program": "dft", "known_error": "On oxides and halides in our tests, it missed measured formation enthalpies by 0.07 eV per atom and volumes by 1% on average. Its competing phases and elements may have used any of our builds. Put on one zero, their energies agreed within 0.13 meV per atom in nine of ten, but about one magnetic run in fifty ended in another state."}, "notes": ["A learned potential took the relaxation's first steps, and DFT finished it. No distortion of lower symmetry was looked for, except any that an order of spins or orbitals brings, so the crystal may be unstable against one.", "The hull is built from a list of measured and predicted phases of these elements, in the same method. Most of those were relaxed by a learned potential and then loosely by DFT, which in a few left the potential's cell as it was.", "The formation energy is relative to bcc Ba, diamond Ge, α-rhombohedral B and O₂ molecules.", "Our list of phases has no other structure of this formula, so none was compared.", "The gap in r²SCAN is typically 20 to 30% too narrow, by our tests."], "values": {"formation_energy_eV_per_atom": -2.571, "energy_above_hull_meV_per_atom": 30, "cohesive_energy_eV_per_atom": 6.11, "band_gap_eV": 4.97, "gap_is_direct": false, "least_direct_gap_eV": 5.2, "density_g_per_cm3": 4.63, "volume_Å3_per_atom": 11.74, "magnetic_order": "none", "dimensions_of_bonding": 3, "is_polar": false, "nearest_neighbours_Å": {"B–O": 1.38, "Ge–O": 1.89, "Ba–O": 2.71}, "neighbours": {"Ba": "6 O at 2.71 Å [BaO₆ octahedron, angles 82 to 98°; 6 more O at 3.32 Å]", "Ge": "6 O at 1.89 Å [GeO₆ octahedron]", "B": "3 O at 1.38 Å", "O": "1 B at 1.38 Å, 1 Ge at 1.89 Å (B–O–Ge 131°) and 1 Ba at 2.71 Å"}, "lowest_mixture_of_other_formulas": [{"formula": "Ba3Ge2B6O16", "space_group": "P-1", "share_of_atoms": 0.675, "formation_energy_eV_per_atom": -2.687, "structure_is_from": "the Materials Project"}, {"formula": "BaGe4O9", "space_group": "P321", "share_of_atoms": 0.175, "formation_energy_eV_per_atom": -2.097, "structure_is_from": "the Materials Project"}, {"formula": "BaB4O7", "space_group": "Pnma", "share_of_atoms": 0.15, "formation_energy_eV_per_atom": -2.807, "structure_is_from": "the Materials Project"}], "energy_above_that_mixture_meV_per_atom": 30}, "structure": {"cell": {"a": 4.852, "c": 17.273}, "sites": [["Ba", "3a", 0, 0, 0], ["Ge", "3b", 0, 0, 0.5], ["B", "6c", 0, 0, 0.2253], ["O", "18f", 0.0193, 0.4318, 0.8974]], "relaxed_in": "r²SCAN", "before_relaxation": {"source": "a calculated one from the Open Quantum Materials Database", "space_group": "R-3", "cell": {"a": 4.883, "c": 16.933}, "sites": [["Ba", "3a", 0, 0, 0], ["Ge", "3b", 0, 0, 0.5], ["B", "6c", 0, 0, 0.2263], ["O", "18f", 0.0202, 0.4324, 0.8987]]}}, "notes_on_the_results": {"notes": ["Through its 6 O, Ba shares corners with 6 Ge and 6 B. Through its 6 O, Ge shares corners with 6 Ba and 6 B. Through its 3 O, B shares corners with 3 Ba and 3 Ge.", "No moments survive from a start with parallel spins.", "The band gap is indirect, from a point near k = (0, 0.3, 0.6) to the zone-boundary point k = (0, 0, 1.5). The least direct gap lies at the zone-boundary point k = (0, 0, 1.5). Here k is in the reciprocal axes of the conventional cell."]}, "run_times": {"relaxation_and_ground_state": ["The learned potential PET-MAD, first guess at the structure, which DFT may not use (10 atoms): 12 s on 4 vCPUs (Intel Xeon).", "r²SCAN single point, 2 runs (10 atoms): 9 s (81 k-points, spin-polarised) and 12 s (320 k-points) on 4 vCPUs (AMD EPYC).", "r²SCAN relaxation (10 atoms, 81 k-points, 5 steps): 11 s on 4 vCPUs (AMD EPYC).", "r²SCAN single point with band energies, 2 runs (10 atoms, 81 k-points): 10 s (bands at 34 k-points) and 14 s (bands at 99 k-points) on 4 vCPUs (AMD EPYC).", "Together these used 4.5 vCPU-minutes."]}}